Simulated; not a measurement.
{"series": "The coherent twin boundary on (1 1 1) in zinc-blende InAs, by normal strain", "what_changes": "the normal strain", "about": "These values are gathered from the members' own records, and the series may have further members that aren't given here. A pair of members is compared in the methods that have both. The methods disagree on it if two put it in opposite orders, each by more than any stated margin, and it's otherwise too close to tell if one is within that margin. Signs are counted likewise. A percentage is null where the mean size is within the margin. Agreement between methods doesn't show that they're right.", "quantities": [{"quantity": "the fault's energy, in mJ/m²", "methods_and_checks": [{"for": ["−3% of normal strain", "+3% of normal strain"], "about": "r²SCAN relaxed a member in the DFT code, with plane waves and PAW, and any other functional is a single point on that structure, scaled to its own volume but for HSE06 and TASK. The strain lies along the normal, with the plane's lattice held. Every functional's energy is at r²SCAN's constant normal stress, and counts the work done against that, which is most of the strain's effect, so their agreement on it says little. Against measured intrinsic, I2 and single Shockley faults in 20 semiconductors, the median error was 10% (6 mJ/m²) in r²SCAN, 11% in HSE06, 18% in PBEsol and 29% in LDA. r²SCAN missed by a factor of 1.7 to 4.6 in ZnO, where it was low, and in GaN, InN, BeO, ZnS and ZnSe, where it was high. Other stackings' energies weren't checked. The effect of strain or of carriers hasn't been checked against measurements."}, {"for": ["none"], "about": "r²SCAN relaxed a member in the DFT code, with plane waves and PAW, and any other functional is a single point on that structure, scaled to its own volume but for HSE06 and TASK. Against measured intrinsic, I2 and single Shockley faults in 20 semiconductors, the median error was 10% (6 mJ/m²) in r²SCAN, 11% in HSE06, 18% in PBEsol and 29% in LDA. r²SCAN missed by a factor of 1.7 to 4.6 in ZnO, where it was low, and in GaN, InN, BeO, ZnS and ZnSe, where it was high. Other stackings' energies weren't checked."}], "members": [{"member": "−3% of normal strain", "r2SCAN": 18.9, "HSE06": 16.4, "PBEsol": 19.3, "LDA": 21.0}, {"member": "none", "r2SCAN": 14.6, "HSE06": 13.0, "PBEsol": 15.6, "LDA": 17.1}, {"member": "+3% of normal strain", "r2SCAN": 11.8, "HSE06": 10.8, "PBEsol": 13.6, "LDA": 14.9}], "agreement": {"margin": 2.0, "all methods": {"on_each_member's_sign": {"agree": 3, "disagree": 0}, "on_each_pair's_order": {"agree": 2, "disagree": 0, "too_close_to_tell": 1}}, "HSE06 against r2SCAN": {"on_each_member's_sign": {"agree": 3, "disagree": 0}, "on_each_pair's_order": {"agree": 3, "disagree": 0}, "mean_difference": -1.7, "mean_absolute_difference_as_percent_of_the_mean_size": 11.3, "mean_absolute_difference_in_changes_between_members_as_percent_of_their_mean_size": 21.1}, "PBEsol against r2SCAN": {"on_each_member's_sign": {"agree": 3, "disagree": 0}, "on_each_pair's_order": {"agree": 2, "disagree": 0, "too_close_to_tell": 1}, "mean_difference": 1.07, "mean_absolute_difference_as_percent_of_the_mean_size": 7.1, "mean_absolute_difference_in_changes_between_members_as_percent_of_their_mean_size": 19.7}, "LDA against r2SCAN": {"on_each_member's_sign": {"agree": 3, "disagree": 0}, "on_each_pair's_order": {"agree": 3, "disagree": 0}, "mean_difference": 2.57, "mean_absolute_difference_as_percent_of_the_mean_size": 17.0, "mean_absolute_difference_in_changes_between_members_as_percent_of_their_mean_size": 14.1}}}, {"quantity": "the narrowing of the gap in the repeated cell, in eV", "methods_and_checks": [{"for": ["−3% of normal strain", "+3% of normal strain"], "about": "Repeating the fault confines an edge that it doesn't bind, which lessens a narrowing or makes it negative. A lone fault has no such part. r²SCAN relaxed a member in the DFT code, with plane waves and PAW, and any other functional is a single point on that structure, scaled to its own volume but for HSE06 and TASK. Against 12 measured falls of an exciton's energy at stacking faults, HSE06's narrowing had a median error of 23% (0.03 eV). It was within 15% for six of seven faults in 4H-SiC and 78% too large for the (4,1) fault, and 31 to 52% too small in GaN, ZnO and GaAs. Other boundaries' levels weren't checked. Cells half as long again moved five narrowings by 0.02 eV (14%) on average, and more than doubled 3C-SiC's, which is polar. The effect of strain or of carriers hasn't been checked against measurements."}, {"for": ["none"], "about": "Repeating the fault confines an edge that it doesn't bind, which lessens a narrowing or makes it negative. A lone fault has no such part. r²SCAN relaxed a member in the DFT code, with plane waves and PAW, and any other functional is a single point on that structure, scaled to its own volume but for HSE06 and TASK. Against 12 measured falls of an exciton's energy at stacking faults, HSE06's narrowing had a median error of 23% (0.03 eV). It was within 15% for six of seven faults in 4H-SiC and 78% too large for the (4,1) fault, and 31 to 52% too small in GaN, ZnO and GaAs. Other boundaries' levels weren't checked. Cells half as long again moved five narrowings by 0.02 eV (14%) on average, and more than doubled 3C-SiC's, which is polar."}], "members": [{"member": "−3% of normal strain", "HSE06": -0.012, "r2SCAN": 0.011, "TASK": -0.014}, {"member": "none", "HSE06": -0.011, "r2SCAN": -0.004, "TASK": -0.006}, {"member": "+3% of normal strain", "HSE06": -0.006, "TASK": -0.007}], "agreement": {"margin": 0.01, "all methods": {"on_each_member's_sign": {"agree": 0, "disagree": 1, "too_close_to_tell": 2}, "on_each_pair's_order": {"agree": 0, "disagree": 0, "too_close_to_tell": 3}}, "TASK against HSE06": {"on_each_member's_sign": {"agree": 1, "disagree": 0, "too_close_to_tell": 2}, "on_each_pair's_order": {"agree": 0, "disagree": 0, "too_close_to_tell": 3}, "mean_difference": 0.000667, "mean_absolute_difference_as_percent_of_the_mean_size": null, "mean_absolute_difference_in_changes_between_members_as_percent_of_their_mean_size": null}, "r2SCAN against HSE06": {"on_each_member's_sign": {"agree": 0, "disagree": 1, "too_close_to_tell": 1}, "on_each_pair's_order": {"agree": 0, "disagree": 0, "too_close_to_tell": 1}, "mean_difference": 0.015, "mean_absolute_difference_as_percent_of_the_mean_size": 130.4, "mean_absolute_difference_in_changes_between_members_as_percent_of_their_mean_size": null}}}]}